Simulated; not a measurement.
{"formula": "TiFe2Pt8", "space_group": "C2/m", "property": "band gap", "method": {"name": "HSE06, without phonons or spin–orbit coupling", "program": "dft", "known_error": "In our tests HSE06 closed several narrow gaps, of up to 0.3 eV, and an optical one of 0.75 eV. A zero can also be false where the real crystal has a lower symmetry."}, "notes": ["The remaining notes are on the crystal's structure and ground state.", "r²SCAN puts the magnetic metals Cr, Fe and Co too low in energy beside many of their compounds, so one that has been made can seem unstable, most of all where that element is among its competing phases.", "r²SCAN can give a metal moments that are too large, or that the real one lacks, and can choose the wrong order."], "structure": {"cell": {"a": 13.936, "b": 3.928, "c": 6.225, "beta": 107}, "sites": [["Ti", "2a", 0, 0, 0], ["Fe", "4i", 0.2771, 0, 0.3547], ["Pt", "4i", 0.1015, 0, 0.4524], ["Pt", "4i", 0.1814, 0, 0.9183], ["Pt", "4i", 0.3611, 0, 0.8121], ["Pt", "4i", 0.4553, 0, 0.2732]], "relaxed_in": "r²SCAN", "starting_structure": "a calculated one from the Alexandria database"}, "values": {"band_gap_eV": 0.0}, "ground_state": {"method": "r²SCAN", "program": "dft", "energy_above_hull_meV_per_atom": 66, "band_gap_eV": 0.0, "band_gap_with_spin_orbit_eV": 0.0, "magnetic_order": "ferromagnetic"}, "notes_on_the_results": {"notes": ["Neither spin has a gap at the Fermi level in HSE06."]}, "run_times": {"this_property": ["HSE06 single point with band energies (11 atoms, 135 k-points, bands at 17 k-points, spin-polarised): 1.9 min on 16 vCPUs (AMD EPYC).", "HSE06 single point (11 atoms, 135 k-points, spin-polarised): 72 s on 16 vCPUs (AMD EPYC).", "Together these used 49 vCPU-minutes."]}}